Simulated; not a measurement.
{"formula": "Ru2HfSb", "space_group": "P4/mmm", "property": "orbital make-up of the electronic states", "method": {"name": "r²SCAN, with Löwdin's projections of the states", "program": "our DFT code", "known_error": "In our tests on 61 crystals, our DFT code and VASP agreed within 0.05 eV on a centre and 1 point on a share nine times in ten, but another choice of orbitals often changes a share by 10 to 60% of itself, and typically moves a centre by 0.1 eV, or by 0.3 for an early metal's d and 0.7 for a metal's p."}, "notes": ["Our DFT code projects the states on free atoms' orbitals, made orthogonal by Löwdin's method, and our own script averages over energy, so counts and shares are approximate.", "A shell's centre is the mean energy of the middle 80% of its filled states, over all its element's atoms, and its marks are the means around their 10% and 90% points. Its count includes its share of the bonds, so a formally empty shell has one too.", "Energies are from the Fermi level, and states are counted down to −12 eV, or −17 for Hf 5d, Sb 5s and Sb 5p. A shell may have gaps between its marks, so its centre is a mean and needn't be a level. Weight in a distant band can pull a mark far out, and the centre too.", "Densities of states are of both spins, and are converged to about 5%, except beside narrow peaks and in dips. Those at the Fermi level are averaged over about 0.1 eV, so beside a steep edge they take in its tail.", "The rest of the states lies in shells that aren't named, such as most elements' outer s, or in no orbital, as between the atoms. Most metals' empty p shells aren't projected on, so their neighbours' counts and shares take in part of that weight.", "These states are calculated without spin–orbit coupling, which would split Hf 5d and Sb 5p."], "caution": "The crystal's structure or ground state is in some doubt; see the notes after the results.", "structure": {"cell": {"a": 4.37, "c": 3.48}, "sites": [["Ru", "2e", 0, 0.5, 0.5], ["Hf", "1a", 0, 0, 0], ["Sb", "1c", 0.5, 0.5, 0]], "relaxed_in": "r²SCAN", "starting_structure": "a calculated one from the Alexandria database"}, "values": {"filled_shells": {"Ru 4d": {"electrons_per_atom": 7.5, "centre_eV": -2.98, "lower_mark_eV": -5.3, "upper_mark_eV": -1.3}, "Hf 5d": {"electrons_per_atom": 2.9, "centre_eV": -3.74, "lower_mark_eV": -7.0, "upper_mark_eV": -1.7}, "Sb 5s": {"electrons_per_atom": 1.4, "centre_eV": -11.29, "lower_mark_eV": -12.4, "upper_mark_eV": -5.1}, "Sb 5p": {"electrons_per_atom": 3.2, "centre_eV": -5.43, "lower_mark_eV": -7.1, "upper_mark_eV": -2.7}}, "states_at_the_fermi_level_per_eV_per_atom": 0.36, "mean_states_per_eV_per_atom_in_ranges_from_the_fermi_level": {"−1.5 to 0 eV": 0.42, "−0.3 to 0 eV": 0.28, "0 to 0.3 eV": 0.53, "0 to 1.5 eV": 0.79}, "shares_at_the_fermi_level_percent": {"Ru 4d": 57, "Sb 5p": 10, "Hf 5d": 8, "Sb 5s": 8, "the rest": 18}, "states_at_the_fermi_level_per_eV_per_atom_of_its_element": {"Ru 4d": 0.41, "Hf 5d": 0.11, "Sb 5s": 0.11, "Sb 5p": 0.14}}, "ground_state": {"method": "r²SCAN", "program": "our DFT code", "energy_above_hull_meV_per_atom": 105, "magnetic_order": "none"}, "notes_on_the_results": {"notes": ["Within 1.5 eV of the Fermi level the density of states, per eV and atom and averaged over about 0.1 eV, is highest (1.27) at the upper end of that range. Within 1.5 eV of the Fermi level it is lowest (0.13) at −0.85 eV.", "The remaining notes are on the crystal's structure and ground state.", "Another structure of this formula, one built by analogy with a form of HfTc₂Sb, in space group I4/mmm, lies 8 meV per atom below the crystal."]}, "run_times": {"this_property": ["Our DFT code, r²SCAN single point with density of states (4 atoms, 640 k-points, 4,275-point k-mesh for the density of states): 24 s on 4 vCPUs (AMD EPYC)."]}}